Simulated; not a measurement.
{"formula": "Au8Zn3Al2", "space_group": "Cmmm", "property": "electric field gradients and quadrupole couplings", "method": {"name": "r²SCAN", "program": "dft", "known_error": "These runs use's own PAW data, which differ from the ground state's."}, "notes": ["The gradients are for atoms at rest. Vzz is the tensor's principal value of largest size. A coupling is the size of eQVzz/h, for the isotope's tabulated quadrupole moment Q (Stone, IAEA, INDC(NDS)-0833, 2021). A site's number counts its element's sites in the structure's order.", "Spin–orbit coupling is left out, which can move the gradients at and beside Au. In our tests it moved some heavy elements' by next to nothing, and Bi's in Bi₂Se₃ by over half."], "caution": "Some of these results are doubtful; see the notes after them.", "values": {"sites": {"Au1": {"Vzz_1e21_V_per_m2": 18.2, "asymmetry": 0.21, "Vzz_axis": "along a", "isotope": "197Au", "quadrupole_coupling_size_MHz": 240, "highest_NQR_line_MHz": 121}, "Au2": {"Vzz_1e21_V_per_m2": -15.7, "asymmetry": 0.8, "Vzz_axis": "along b (towards a neighbouring Au)", "isotope": "197Au", "quadrupole_coupling_size_MHz": 207, "highest_NQR_line_MHz": 114}, "Au3": {"Vzz_1e21_V_per_m2": 12.0, "asymmetry": 0.43, "Vzz_axis": "at 19° to its shortest bond (to Al)", "isotope": "197Au", "quadrupole_coupling_size_MHz": 158, "highest_NQR_line_MHz": 81.5}, "Zn1": {"Vzz_1e21_V_per_m2": -1.56, "asymmetry": 0.44, "isotope": "67Zn", "quadrupole_coupling_size_MHz": 4.62, "highest_NQR_line_MHz": 1.34}, "Zn2": {"Vzz_1e21_V_per_m2": 1.57, "asymmetry": 0.99, "isotope": "67Zn", "quadrupole_coupling_size_MHz": 4.64, "highest_NQR_line_MHz": 1.23}, "Al": {"Vzz_1e21_V_per_m2": 1.33, "asymmetry": 0.33, "isotope": "27Al", "quadrupole_coupling_size_MHz": 4.71, "highest_NQR_line_MHz": 1.38}}}, "structure": {"cell": {"a": 7.365, "b": 13.282, "c": 4.573}, "sites": [["Au", "4i", 0, 0.1772, 0], ["Au", "4i", 0, 0.3877, 0], ["Au", "8q", 0.2026, 0.1118, 0.5], ["Zn", "2c", 0.5, 0, 0.5], ["Zn", "4g", 0.187, 0, 0], ["Al", "4j", 0, 0.2793, 0.5]], "relaxed_in": "r²SCAN", "starting_structure": "a calculated one from the Alexandria database"}, "ground_state": {"method": "r²SCAN", "program": "dft", "energy_above_hull_meV_per_atom": 34, "magnetic_order": "none"}, "notes_on_the_results": {"notes": ["By Löwdin's projections in the DFT code, Au1's d orbitals hold 9.73 electrons, and dxy + dx²−y² − (dxz + dyz)/2 − dz² is −0.09, with z along the axis of Vzz; Au2's d orbitals hold 9.73 electrons, and dxy + dx²−y² − (dxz + dyz)/2 − dz² is +0.02, with z along the axis of Vzz; Au3's d orbitals hold 9.72 electrons, and dxy + dx²−y² − (dxz + dyz)/2 − dz² is +0.01, with z along the axis of Vzz. These counts move charge from anions to cations, so they compare only between sites with like neighbours, and to about 0.03 electron. A positive imbalance makes Vzz more positive, but uneven p orbitals, which aren't counted, often outweigh it.", "The gradient at Au1, Au2 and Au3 is less sure than the known error says. Those of linear gold(I) were 11 to 38% too small, and those of square-planar gold(III) up to 1.9 mm/s off, most of all where the measured one is near zero.", "At Zn1, Zn2 and Al, a coarser mesh of k-points may change the gradient by up to a quarter, or by 0.04 × 10²¹ V/m² where it is small.", "Where the asymmetry is near 1, Vzz's sign and axis say little."]}, "run_times": {"this_property": ["r²SCAN single point with electric field gradients (13 atoms, 880 k-points): 80 s on 4 vCPUs (Intel Xeon).", "r²SCAN single point with electric field gradients on a coarser k-mesh as a check (13 atoms, 420 k-points): 55 s on 4 vCPUs (Intel Xeon).", "r²SCAN single point (13 atoms, 420 k-points): 24 s on 16 vCPUs (Intel Xeon).", "Together these used 15 vCPU-minutes."]}}